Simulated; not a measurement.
{"formula": "Fe2Ni5Pd2", "space_group": "C2/m", "property": "relaxed structure and formation energy", "method": {"name": "r²SCAN", "program": "dft", "known_error": "On magnetic metals in our tests, it missed measured formation enthalpies by 0.08 eV per atom and volumes by 2% on average. Its competing phases and elements may have used any of our builds. Put on one zero, their energies agreed within 0.13 meV per atom in nine of ten, but about one magnetic run in fifty ended in another state."}, "notes": ["A learned potential took the relaxation's first steps, and DFT finished it. No distortion of lower symmetry was looked for, except any that an order of spins or orbitals brings, so the crystal may be unstable against one.", "The hull is built from a list of measured and predicted phases of these elements, in the same method. Most of those were relaxed by a learned potential and then loosely by DFT, which in a few left the potential's cell as it was.", "In our tests the cohesive energies of 22 transition metals missed by 0.4 eV per atom on average, and a compound carries its elements' errors in proportion.", "The states at the Fermi level are averaged over about 0.1 eV.", "A label such as Ni1 counts that element's sites, in the structure's order.", "The formation energy is relative to ferromagnetic bcc Fe, ferromagnetic fcc Ni and fcc Pd (ferromagnetic in r²SCAN, unlike the real metal; the moments lower that metal by about 10 meV per Pd atom).", "Our list of phases has no other structure of this formula, so none was compared.", "r²SCAN puts the magnetic metals Cr, Fe and Co too low in energy beside many of their compounds, so one that has been made can seem unstable, most of all where that element is among its competing phases. In our tests, the formation energies of CoSb, Co₂P, Zr₂Co, HfCo₂, FeGe, FeSi and Cr₃Si lay about 0.1 to 0.2 eV per atom above measured ones, but those of Pt's alloys with Cr or Fe (CrPt₃, FePt, FePt₃ and Fe₃Pt) lay about as far below.", "r²SCAN can give a metal moments that are too large, or that the real one lacks, and can choose the wrong order."], "values": {"formation_energy_eV_per_atom": -0.064, "energy_above_hull_meV_per_atom": 69, "cohesive_energy_eV_per_atom": 4.6, "band_gap_eV": 0.0, "states_at_fermi_level_per_eV_per_atom": 0.67, "unenhanced_sommerfeld_coefficient_mJ_per_K2_per_mol_of_atoms": 1.58, "density_g_per_cm3": 9.57, "volume_Å3_per_atom": 11.91, "magnetic_order": "ferromagnetic", "kind_of_order_is_decided_in_this_method": true, "net_moment_μB_per_formula_unit": 10.42, "dimensions_of_bonding": 3, "is_polar": false, "nearest_neighbours_Å": {"Fe–Ni": 2.41, "Ni–Pd": 2.53}, "neighbours": {"Fe": "7 Ni at 2.41 to 2.64 Å, 4 Pd (2 at 2.63 and 2 at 2.64 Å) and 1 Fe at 2.83 Å [cuboctahedron]", "Ni1": "4 Fe at 2.51 Å, 6 Ni (2 at 2.51 and 4 at 2.53 Å) and 2 Pd at 2.57 Å [cuboctahedron]", "Ni2": "3 Fe (2 at 2.44 and 1 at 2.64 Å), 6 Ni at 2.50 to 2.65 Å and 3 Pd at 2.58 Å [cuboctahedron]", "Ni3": "2 Fe at 2.41 and 2.61 Å, 7 Ni at 2.50 to 2.65 Å and 3 Pd (1 at 2.53 and 2 at 2.57 Å) [cuboctahedron]", "Pd": "7 Ni (1 at 2.53, 3 at 2.57 and 3 at 2.58 Å), 4 Fe (2 at 2.63 and 2 at 2.64 Å) and 1 Pd at 2.65 Å [cuboctahedron]"}, "lowest_mixture_of_other_formulas": [{"formula": "FeNi3", "space_group": "Pm-3m", "share_of_atoms": 0.667, "formation_energy_eV_per_atom": -0.13, "structure_is_from": "the Materials Project"}, {"formula": "FeNiPd4", "space_group": "Cmmm", "share_of_atoms": 0.333, "formation_energy_eV_per_atom": -0.137, "structure_is_by_analogy": true}], "energy_above_that_mixture_meV_per_atom": 69}, "structure": {"cell": {"a": 10.915, "b": 3.574, "c": 5.793, "beta": 108.42}, "sites": [["Fe", "4i", 0.4384, 0, 0.681], ["Ni", "2a", 0, 0, 0], ["Ni", "4i", 0.2157, 0, 0.327], ["Ni", "4i", 0.3341, 0, 0.9916], ["Pd", "4i", 0.1135, 0, 0.6725]], "relaxed_in": "r²SCAN", "before_relaxation": {"source": "a calculated one from the Alexandria database", "space_group": "C2/m", "cell": {"a": 10.999, "b": 3.61, "c": 5.841, "beta": 108.38}, "sites": [["Fe", "4i", 0.4383, 0, 0.6799], ["Ni", "2a", 0, 0, 0], ["Ni", "4i", 0.2162, 0, 0.3283], ["Ni", "4i", 0.3349, 0, 0.9921], ["Pd", "4i", 0.1132, 0, 0.6721]]}}, "run_times": {"relaxation_and_ground_state": ["The learned potential PET-OMat, first guess at the structure, which DFT may not use (9 atoms): 11 s on 4 vCPUs (AMD EPYC).", "r²SCAN single point, 5 runs (9 atoms): from 22 s (100 k-points, spin-polarised) to 67 s (300 k-points, spin-polarised, light settings) on 4 vCPUs (Intel Xeon), summing to 3.3 min.", "r²SCAN single point, 15 runs (spin-polarised): from 7 s (9 atoms, 384 k-points, light settings) to 2.3 min (36 atoms, 96 k-points, light settings) on 16 vCPUs, summing to 12 min.", "r²SCAN relaxation, 4 runs (spin-polarised): from 30 s (9 atoms, 392 k-points, 5 steps) to 61 s (18 atoms, 225 k-points, 6 steps) on 16 vCPUs (Intel Xeon), summing to 3.3 min.", "r²SCAN single point with band energies, 2 runs (9 atoms, 972 k-points, bands at 293 k-points, spin-polarised): 34 to 75 s each on 16 vCPUs (Intel Xeon).", "Together these used 4.7 vCPU-hours."]}}